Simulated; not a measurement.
{"formula": "ZrCo4Pd", "space_group": "F-43m", "property": "electric field gradients and quadrupole couplings", "method": {"name": "r²SCAN", "program": "dft", "known_error": "In our tests on 74 crystals, none a known magnet or with a U, 83 quadrupole couplings lay typically 10% from the measured ones, but small ones can be far off, and in four salts with nearly degenerate d orbitals Fe's Mössbauer splittings were mostly 1.6 to 3 times too large."}, "notes": ["The gradients are for atoms at rest. Vzz is the tensor's principal value of largest size. A coupling is the size of eQVzz/h, for the isotope's tabulated quadrupole moment Q (Stone, IAEA, INDC(NDS)-0833, 2021).", "The gradients are those of the magnetic state, whose order, uneven filling of the orbitals or slight distortion can give a site a gradient or an asymmetry that the structure's symmetry forbids. Where it makes a site's atoms differ, the largest is given. An NQR line leaves out the hyperfine field of that order, which would split it.", "The remaining notes are on the crystal's structure and ground state.", "r²SCAN puts the magnetic metals Cr, Fe and Co too low in energy beside many of their compounds, so one that has been made can seem unstable, most of all where that element is among its competing phases.", "r²SCAN can give a metal moments that are too large, or that the real one lacks, and can choose the wrong order."], "values": {"sites": {"Zr": {"Vzz_1e21_V_per_m2": 0.0}, "Co": {"Vzz_1e21_V_per_m2": -3.99, "asymmetry": 0.0, "Vzz_axis": "along ⟨111⟩", "isotope": "59Co", "quadrupole_coupling_size_MHz": 40.6, "highest_NQR_line_MHz": 8.69}, "Pd": {"Vzz_1e21_V_per_m2": 0.0}}}, "structure": {"cell": {"a": 6.803}, "sites": [["Zr", "4a", 0, 0, 0], ["Co", "16e", 0.6252, 0.6252, 0.6252], ["Pd", "4c", 0.25, 0.25, 0.25]], "relaxed_in": "r²SCAN", "starting_structure": "a calculated one from the Alexandria database"}, "ground_state": {"method": "r²SCAN", "program": "dft", "energy_above_hull_meV_per_atom": 64, "magnetic_order": "ferromagnetic"}, "notes_on_the_results": {"notes": ["Among the atoms of Co, Vzz lies along 4 different directions.", "By Löwdin's projections, Co's d orbitals hold 7.74 electrons, and dxy + dx²−y² − (dxz + dyz)/2 − dz² is +0.04, with z along the axis of Vzz. These counts move charge from anions to cations, so they compare only between sites with like neighbours, and to about 0.03 electron. A positive imbalance makes Vzz more positive, but uneven p orbitals, which aren't counted, often outweigh it."]}, "run_times": {"this_property": ["r²SCAN single point with electric field gradients (6 atoms, 17×17×17 k-mesh, spin-polarised): 41 s on 16 vCPUs (AMD EPYC).", "r²SCAN single point with electric field gradients (6 atoms, 13×13×13 k-mesh, spin-polarised): 68 s on 4 vCPUs (AMD EPYC).", "r²SCAN single point (6 atoms, 10×10×10 k-mesh, spin-polarised): 48 s on 4 vCPUs (AMD EPYC).", "Together these used 19 vCPU-minutes."]}}